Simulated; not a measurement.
{"formula": "CaScGe", "space_group": "P4/nmm", "property": "a calculation that gave no result", "of": {"calculation": "magnetocrystalline anisotropy", "settings": {"functional": "r2SCAN", "self-consistent": false}}, "method": {"name": "magnetocrystalline anisotropy, for the crystal as relaxed in r²SCAN", "program": "dft"}, "notes": ["The remaining notes are on the crystal's structure and ground state.", "r²SCAN can give a metal moments that are too large, or that the real one lacks, and can choose the wrong order."], "structure": {"origin_choice": 2, "cell": {"a": 4.432, "c": 7.6}, "sites": [["Ca", "2c", 0.25, 0.25, 0.3557], ["Sc", "2a", 0.75, 0.25, 0], ["Ge", "2c", 0.25, 0.25, 0.766]], "relaxed_in": "r²SCAN", "starting_structure": "a calculated one from the Alexandria database"}, "ground_state": {"method": "r²SCAN", "program": "dft", "energy_above_hull_meV_per_atom": 38, "magnetic_order": "ferromagnetic"}, "notes_on_the_results": {"notes": ["The anisotropy is not settled, since the spins' response to spin–orbit coupling could not be solved."]}, "run_times": {"this_calculation": ["r²SCAN single point with force-theorem magnetic anisotropy, stopped by an error (6 atoms, 405 k-points, spin-polarised): 17 s on 16 vCPUs (AMD EPYC)."]}}